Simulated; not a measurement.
{"formula": "YAg7F12", "space_group": "P-1", "property": "effective masses", "method": {"name": "r²SCAN without spin–orbit coupling or phonons, as the bare bands' conductivity masses, averaged over each edge's carriers at 300 K", "program": "The DFT code and BoltzTraP2 26.3.1"}, "notes": ["A carrier's mass is the harmonic mean over directions.", "The distance to the next band is the least at one k-point, among the states within 0.1 eV of the edge.", "The moments are held in their order, which a real crystal may have lost at 300 K. Another order, even of nearly the same energy, can halve or double a heavy mass.", "Values are capped at 50 mₑ. A heavier mass is only rough, and the interpolation's noise can make it far too light.", "The remaining notes are on the crystal's structure and ground state.", "r²SCAN can choose the wrong magnetic order, or give one to a crystal that really has none."], "caution": "Some of these results are doubtful; see the notes after them.", "values": {"electron_mass_mₑ": 25, "electron_masses_by_direction_mₑ": {"at 25° from the normal to the bc plane": 13, "at 7° from b": 32, "at 12° from [101]": "over 50"}, "electron_density_of_states_mass_mₑ": 13, "effective_density_of_conduction_states_at_300_K_per_cm3": 1.1e+21, "distance_to_the_next_conduction_band_of_its_spin_eV": 0.01, "hole_mass_mₑ": 29, "hole_masses_by_direction_mₑ": {"at 16° from the normal to the ac plane": 13, "at 17° from a": 42, "at 5° from the normal to the ab plane": "over 50"}, "hole_density_of_states_mass_mₑ": 20, "effective_density_of_valence_states_at_300_K_per_cm3": 2.2e+21, "distance_to_the_next_valence_band_of_its_spin_eV": 0.0}, "structure": {"cell": {"a": 6.486, "b": 7.057, "c": 7.5, "alpha": 89.52, "beta": 79.52, "gamma": 66.35}, "sites": [["Ag", "1a", 0, 0, 0], ["Ag", "2i", 0.0371, 0.4974, 0.199], ["Ag", "2i", 0.448, 0.4188, 0.7974], ["Ag", "2i", 0.4655, 0.9196, 0.7763], ["Y", "1b", 0, 0, 0.5], ["F", "2i", 0.0102, 0.795, 0.7166], ["F", "2i", 0.0999, 0.1674, 0.6837], ["F", "2i", 0.2614, 0.6709, 0.9963], ["F", "2i", 0.3231, 0.2262, 0.9622], ["F", "2i", 0.3692, 0.8491, 0.3868], ["F", "2i", 0.3855, 0.4087, 0.3388]], "relaxed_in": "r²SCAN", "starting_structure": "a calculated one from the Alexandria database"}, "ground_state": {"method": "r²SCAN", "program": "dft", "energy_above_hull_meV_per_atom": 72, "magnetic_order": "antiferromagnetic"}, "notes_on_the_results": {"notes": ["Electrons: 12.8 mₑ at 25° from the normal to the bc plane, 32.4 at 7° from b and 96 at 12° from [101], with a harmonic mean of 25.2. Their density-of-states mass, with all bands and valleys, is 12.6 mₑ. At the edge's own wavevector, the next band of its spin lies 0.15 eV higher. Among the states within 0.1 eV of the edge, that vertical distance falls to about 0.01 eV.", "Holes: 13.4 mₑ at 16° from the normal to the ac plane, 41.6 at 17° from a and 190 at 5° from the normal to the ab plane, with a harmonic mean of 28.8. Their density-of-states mass, with all bands and valleys, is 20.0 mₑ. At the edge's own wavevector, the next band of its spin lies 0.03 eV lower. Among the states within 0.1 eV of the edge, that vertical distance falls to zero.", "The gap of these bands, 0.55 eV, is well under HSE06's, 1.81, so their edges may be other states than the real ones, or have other shapes.", "The magnetic cell is twice as large as the crystal's primitive cell. That folds the bands, so the next band can be the same one, brought from another wavevector.", "A check of the slopes at some points suggests that the interpolation makes the holes about 13% too heavy.", "The remaining notes are on the crystal's structure and ground state.", "The crystal's relaxation began in space group R-3 with 20 atoms in the primitive cell, and didn't keep that symmetry.", "Without a U, the gap in r²SCAN of a compound with moments on an open d shell can be several times too narrow."], "on_the_method": {"known_error": "We have no test on magnets or on bands as narrow as its electrons' and holes', whose masses depend strongly on the functional, and whose real carriers often hop as small polarons."}}, "run_times": {"this_property": ["r²SCAN single point with band energies, 8 runs (40 atoms, 90 k-points, spin-polarised): from 83 s (bands at 1 k-point) to 8.0 min (bands at 135 k-points) on 16 vCPUs (Intel Xeon), summing to 28 min.", "BoltzTraP2, band interpolation and Boltzmann transport (40 atoms, 28 bands, 280 irreducible k-points): 10 s on 4 vCPUs (AMD EPYC).", "Together these used 7.5 vCPU-hours."]}}